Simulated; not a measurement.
{"series": "exchange with a surface group, as the crystal changes (reaction: H₂(g) + F* → H* + HF(g); face: (111); cover of the other sites: F)", "what_changes": "the crystal", "about": "These values are gathered from the members' own records, and the series may have further members that aren't given here. A pair of members is compared in the methods that have both. The methods disagree on it if two put it in opposite orders, each by more than any stated margin, and it's otherwise too close to tell if one is within that margin. Signs are counted likewise. A percentage is null where the mean size is within the margin. Agreement between methods doesn't show that they're right.", "quantities": [{"quantity": "the barrier from the lowest earlier minimum on the surface to the saddle, in eV", "methods_and_checks": ["Plane-wave PAW DFT on slabs in the DFT code, with no zero-point terms. A learned potential proposed the structures, r²SCAN+rVV10 converged them, and any other method is a single point on those. This sort of step hasn't been checked against measurements. Where 17 of our saddles' energies from the gas were set against experiments, mostly for small molecules on silicon and metals, r²SCAN+rVV10 was off by 0.38 eV on average (70% of their mean size), and too low in 16. On the same structures the error was 0.30 eV (55%) in rev-vdW-DF2, 0.28 eV (51%) in RPBE. RPBE has no dispersion term, so can put a state that dispersion binds, as it does a large adsorbed molecule, far too high. The methods' agreement is therefore also counted without it. A value “on a cluster” is a hybrid's on the slab, corrected to the named method on a cluster that is cut from it, and so isn't independent of that hybrid's."], "members": [{"member": "Ge, at a surface Ge atom", "note": "Its own record lists a doubt.", "r²SCAN+rVV10": 1.57, "CCSD(T) on a cluster": 1.89, "HSE06-D3(BJ)": 1.63, "rev-vdW-DF2": 1.52, "RPBE": 1.74, "ωB97M-V on a cluster": 1.76}, {"member": "Si, at a surface Si atom", "r²SCAN+rVV10": 2.15, "CCSD(T) on a cluster": 2.45, "HSE06-D3(BJ)": 2.18, "rev-vdW-DF2": 2.1, "RPBE": 2.27, "ωB97M-V on a cluster": 2.32}], "agreement": {"margin": 0.03, "all methods but CCSD(T) on a cluster and RPBE and ωB97M-V on a cluster": {"on_each_member's_sign": {"agree": 2, "disagree": 0}, "on_each_pair's_order": {"agree": 1, "disagree": 0}}, "all methods": {"on_each_member's_sign": {"agree": 2, "disagree": 0}, "on_each_pair's_order": {"agree": 1, "disagree": 0}}, "HSE06-D3(BJ) against r²SCAN+rVV10": {"on_each_member's_sign": {"agree": 2, "disagree": 0}, "on_each_pair's_order": {"agree": 1, "disagree": 0}, "mean_difference": 0.045, "mean_absolute_difference_as_percent_of_the_mean_size": 2.4, "mean_absolute_difference_in_changes_between_members_as_percent_of_their_mean_size": 5.2}, "rev-vdW-DF2 against r²SCAN+rVV10": {"on_each_member's_sign": {"agree": 2, "disagree": 0}, "on_each_pair's_order": {"agree": 1, "disagree": 0}, "mean_difference": -0.05, "mean_absolute_difference_as_percent_of_the_mean_size": 2.7, "mean_absolute_difference_in_changes_between_members_as_percent_of_their_mean_size": 0.0}, "CCSD(T) on a cluster against r²SCAN+rVV10": {"on_each_member's_sign": {"agree": 2, "disagree": 0}, "on_each_pair's_order": {"agree": 1, "disagree": 0}, "mean_difference": 0.31, "mean_absolute_difference_as_percent_of_the_mean_size": 16.7, "mean_absolute_difference_in_changes_between_members_as_percent_of_their_mean_size": 3.4}, "RPBE against r²SCAN+rVV10": {"on_each_member's_sign": {"agree": 2, "disagree": 0}, "on_each_pair's_order": {"agree": 1, "disagree": 0}, "mean_difference": 0.145, "mean_absolute_difference_as_percent_of_the_mean_size": 7.8, "mean_absolute_difference_in_changes_between_members_as_percent_of_their_mean_size": 8.6}, "ωB97M-V on a cluster against r²SCAN+rVV10": {"on_each_member's_sign": {"agree": 2, "disagree": 0}, "on_each_pair's_order": {"agree": 1, "disagree": 0}, "mean_difference": 0.18, "mean_absolute_difference_as_percent_of_the_mean_size": 9.7, "mean_absolute_difference_in_changes_between_members_as_percent_of_their_mean_size": 3.4}}}, {"quantity": "the largest rise on the whole way from the reactants to the products, any desorption included, in eV", "methods_and_checks": ["Plane-wave PAW DFT on slabs in the DFT code, with no zero-point terms. A learned potential proposed the structures, r²SCAN+rVV10 converged them, and any other method is a single point on those. This sort of step hasn't been checked against measurements. Where 17 of our saddles' energies from the gas were set against experiments, mostly for small molecules on silicon and metals, r²SCAN+rVV10 was off by 0.38 eV on average (70% of their mean size), and too low in 16. On the same structures the error was 0.30 eV (55%) in rev-vdW-DF2, 0.28 eV (51%) in RPBE. RPBE has no dispersion term, so can put a state that dispersion binds, as it does a large adsorbed molecule, far too high. The methods' agreement is therefore also counted without it. A value “on a cluster” is a hybrid's on the slab, corrected to the named method on a cluster that is cut from it, and so isn't independent of that hybrid's."], "members": [{"member": "Ge, at a surface Ge atom", "note": "Its own record lists a doubt.", "r²SCAN+rVV10": 1.57, "CCSD(T) on a cluster": 1.89, "HSE06-D3(BJ)": 1.63, "rev-vdW-DF2": 1.52, "RPBE": 1.74, "ωB97M-V on a cluster": 1.76}, {"member": "Si, at a surface Si atom", "r²SCAN+rVV10": 2.15, "CCSD(T) on a cluster": 2.45, "HSE06-D3(BJ)": 2.18, "rev-vdW-DF2": 2.1, "RPBE": 2.27, "ωB97M-V on a cluster": 2.32}], "agreement": {"margin": 0.03, "all methods but CCSD(T) on a cluster and RPBE and ωB97M-V on a cluster": {"on_each_member's_sign": {"agree": 2, "disagree": 0}, "on_each_pair's_order": {"agree": 1, "disagree": 0}}, "all methods": {"on_each_member's_sign": {"agree": 2, "disagree": 0}, "on_each_pair's_order": {"agree": 1, "disagree": 0}}, "HSE06-D3(BJ) against r²SCAN+rVV10": {"on_each_member's_sign": {"agree": 2, "disagree": 0}, "on_each_pair's_order": {"agree": 1, "disagree": 0}, "mean_difference": 0.045, "mean_absolute_difference_as_percent_of_the_mean_size": 2.4, "mean_absolute_difference_in_changes_between_members_as_percent_of_their_mean_size": 5.2}, "rev-vdW-DF2 against r²SCAN+rVV10": {"on_each_member's_sign": {"agree": 2, "disagree": 0}, "on_each_pair's_order": {"agree": 1, "disagree": 0}, "mean_difference": -0.05, "mean_absolute_difference_as_percent_of_the_mean_size": 2.7, "mean_absolute_difference_in_changes_between_members_as_percent_of_their_mean_size": 0.0}, "CCSD(T) on a cluster against r²SCAN+rVV10": {"on_each_member's_sign": {"agree": 2, "disagree": 0}, "on_each_pair's_order": {"agree": 1, "disagree": 0}, "mean_difference": 0.31, "mean_absolute_difference_as_percent_of_the_mean_size": 16.7, "mean_absolute_difference_in_changes_between_members_as_percent_of_their_mean_size": 3.4}, "RPBE against r²SCAN+rVV10": {"on_each_member's_sign": {"agree": 2, "disagree": 0}, "on_each_pair's_order": {"agree": 1, "disagree": 0}, "mean_difference": 0.145, "mean_absolute_difference_as_percent_of_the_mean_size": 7.8, "mean_absolute_difference_in_changes_between_members_as_percent_of_their_mean_size": 8.6}, "ωB97M-V on a cluster against r²SCAN+rVV10": {"on_each_member's_sign": {"agree": 2, "disagree": 0}, "on_each_pair's_order": {"agree": 1, "disagree": 0}, "mean_difference": 0.18, "mean_absolute_difference_as_percent_of_the_mean_size": 9.7, "mean_absolute_difference_in_changes_between_members_as_percent_of_their_mean_size": 3.4}}}, {"quantity": "the saddle's energy from the gas, in eV", "methods_and_checks": ["Plane-wave PAW DFT on slabs in the DFT code, with no zero-point terms. A learned potential proposed the structures, r²SCAN+rVV10 converged them, and any other method is a single point on those. This sort of step hasn't been checked against measurements. Where 17 of our saddles' energies from the gas were set against experiments, mostly for small molecules on silicon and metals, r²SCAN+rVV10 was off by 0.38 eV on average (70% of their mean size), and too low in 16. On the same structures the error was 0.30 eV (55%) in rev-vdW-DF2, 0.28 eV (51%) in RPBE. RPBE has no dispersion term, so can put a state that dispersion binds, as it does a large adsorbed molecule, far too high. The methods' agreement is therefore also counted without it. A value “on a cluster” is a hybrid's on the slab, corrected to the named method on a cluster that is cut from it, and so isn't independent of that hybrid's."], "members": [{"member": "Ge, at a surface Ge atom", "note": "Its own record lists a doubt.", "r²SCAN+rVV10": 1.53, "CCSD(T) on a cluster": 1.84, "HSE06-D3(BJ)": 1.58, "rev-vdW-DF2": 1.48, "RPBE": 1.75, "ωB97M-V on a cluster": 1.71}, {"member": "Si, at a surface Si atom", "r²SCAN+rVV10": 2.13, "CCSD(T) on a cluster": 2.41, "HSE06-D3(BJ)": 2.13, "rev-vdW-DF2": 2.06, "RPBE": 2.28, "ωB97M-V on a cluster": 2.27}], "agreement": {"margin": 0.03, "all methods but CCSD(T) on a cluster and RPBE and ωB97M-V on a cluster": {"on_each_member's_sign": {"agree": 2, "disagree": 0}, "on_each_pair's_order": {"agree": 1, "disagree": 0}}, "all methods": {"on_each_member's_sign": {"agree": 2, "disagree": 0}, "on_each_pair's_order": {"agree": 1, "disagree": 0}}, "HSE06-D3(BJ) against r²SCAN+rVV10": {"on_each_member's_sign": {"agree": 2, "disagree": 0}, "on_each_pair's_order": {"agree": 1, "disagree": 0}, "mean_difference": 0.025, "mean_absolute_difference_as_percent_of_the_mean_size": 1.4, "mean_absolute_difference_in_changes_between_members_as_percent_of_their_mean_size": 8.3}, "rev-vdW-DF2 against r²SCAN+rVV10": {"on_each_member's_sign": {"agree": 2, "disagree": 0}, "on_each_pair's_order": {"agree": 1, "disagree": 0}, "mean_difference": -0.06, "mean_absolute_difference_as_percent_of_the_mean_size": 3.3, "mean_absolute_difference_in_changes_between_members_as_percent_of_their_mean_size": 3.3}, "CCSD(T) on a cluster against r²SCAN+rVV10": {"on_each_member's_sign": {"agree": 2, "disagree": 0}, "on_each_pair's_order": {"agree": 1, "disagree": 0}, "mean_difference": 0.295, "mean_absolute_difference_as_percent_of_the_mean_size": 16.1, "mean_absolute_difference_in_changes_between_members_as_percent_of_their_mean_size": 5.0}, "RPBE against r²SCAN+rVV10": {"on_each_member's_sign": {"agree": 2, "disagree": 0}, "on_each_pair's_order": {"agree": 1, "disagree": 0}, "mean_difference": 0.185, "mean_absolute_difference_as_percent_of_the_mean_size": 10.1, "mean_absolute_difference_in_changes_between_members_as_percent_of_their_mean_size": 11.7}, "ωB97M-V on a cluster against r²SCAN+rVV10": {"on_each_member's_sign": {"agree": 2, "disagree": 0}, "on_each_pair's_order": {"agree": 1, "disagree": 0}, "mean_difference": 0.16, "mean_absolute_difference_as_percent_of_the_mean_size": 8.7, "mean_absolute_difference_in_changes_between_members_as_percent_of_their_mean_size": 6.7}}}, {"quantity": "the adsorption energy, in eV", "methods_and_checks": ["Plane-wave PAW DFT on slabs in the DFT code, with no zero-point terms. A learned potential proposed the structures, r²SCAN+rVV10 converged them, and any other method is a single point on those. This sort of step hasn't been checked against measurements. Where 17 of our saddles' energies from the gas were set against experiments, mostly for small molecules on silicon and metals, r²SCAN+rVV10 was off by 0.38 eV on average (70% of their mean size), and too low in 16. On the same structures the error was 0.30 eV (55%) in rev-vdW-DF2, 0.28 eV (51%) in RPBE. RPBE has no dispersion term, so can put a state that dispersion binds, as it does a large adsorbed molecule, far too high. The methods' agreement is therefore also counted without it. A value “on a cluster” is a hybrid's on the slab, corrected to the named method on a cluster that is cut from it, and so isn't independent of that hybrid's."], "members": [{"member": "Ge, at a surface Ge atom", "note": "Its own record lists a doubt.", "r²SCAN+rVV10": -0.03, "CCSD(T) on a cluster": -0.05, "HSE06-D3(BJ)": -0.05, "rev-vdW-DF2": -0.04, "RPBE": 0.01, "ωB97M-V on a cluster": -0.05}, {"member": "Si, at a surface Si atom", "r²SCAN+rVV10": -0.03, "CCSD(T) on a cluster": -0.04, "HSE06-D3(BJ)": -0.05, "rev-vdW-DF2": -0.04, "RPBE": 0.01, "ωB97M-V on a cluster": -0.04}], "agreement": {"margin": 0.03, "all methods but CCSD(T) on a cluster and RPBE and ωB97M-V on a cluster": {"on_each_member's_sign": {"agree": 0, "disagree": 0, "too_close_to_tell": 2}, "on_each_pair's_order": {"agree": 0, "disagree": 0, "too_close_to_tell": 1}}, "all methods": {"on_each_member's_sign": {"agree": 0, "disagree": 0, "too_close_to_tell": 2}, "on_each_pair's_order": {"agree": 0, "disagree": 0, "too_close_to_tell": 1}}, "HSE06-D3(BJ) against r²SCAN+rVV10": {"on_each_member's_sign": {"agree": 0, "disagree": 0, "too_close_to_tell": 2}, "on_each_pair's_order": {"agree": 0, "disagree": 0, "too_close_to_tell": 1}, "mean_difference": -0.02, "mean_absolute_difference_as_percent_of_the_mean_size": null, "mean_absolute_difference_in_changes_between_members_as_percent_of_their_mean_size": null}, "rev-vdW-DF2 against r²SCAN+rVV10": {"on_each_member's_sign": {"agree": 0, "disagree": 0, "too_close_to_tell": 2}, "on_each_pair's_order": {"agree": 0, "disagree": 0, "too_close_to_tell": 1}, "mean_difference": -0.01, "mean_absolute_difference_as_percent_of_the_mean_size": null, "mean_absolute_difference_in_changes_between_members_as_percent_of_their_mean_size": null}, "CCSD(T) on a cluster against r²SCAN+rVV10": {"on_each_member's_sign": {"agree": 0, "disagree": 0, "too_close_to_tell": 2}, "on_each_pair's_order": {"agree": 0, "disagree": 0, "too_close_to_tell": 1}, "mean_difference": -0.015, "mean_absolute_difference_as_percent_of_the_mean_size": null, "mean_absolute_difference_in_changes_between_members_as_percent_of_their_mean_size": null}, "RPBE against r²SCAN+rVV10": {"on_each_member's_sign": {"agree": 0, "disagree": 0, "too_close_to_tell": 2}, "on_each_pair's_order": {"agree": 0, "disagree": 0, "too_close_to_tell": 1}, "mean_difference": 0.04, "mean_absolute_difference_as_percent_of_the_mean_size": null, "mean_absolute_difference_in_changes_between_members_as_percent_of_their_mean_size": null}, "ωB97M-V on a cluster against r²SCAN+rVV10": {"on_each_member's_sign": {"agree": 0, "disagree": 0, "too_close_to_tell": 2}, "on_each_pair's_order": {"agree": 0, "disagree": 0, "too_close_to_tell": 1}, "mean_difference": -0.015, "mean_absolute_difference_as_percent_of_the_mean_size": null, "mean_absolute_difference_in_changes_between_members_as_percent_of_their_mean_size": null}}}, {"quantity": "the reaction energy, in eV", "methods_and_checks": ["Plane-wave PAW DFT on slabs in the DFT code, with no zero-point terms. A learned potential proposed the structures, r²SCAN+rVV10 converged them, and any other method is a single point on those. This sort of step hasn't been checked against measurements. Where 17 of our saddles' energies from the gas were set against experiments, mostly for small molecules on silicon and metals, r²SCAN+rVV10 was off by 0.38 eV on average (70% of their mean size), and too low in 16. On the same structures the error was 0.30 eV (55%) in rev-vdW-DF2, 0.28 eV (51%) in RPBE. RPBE has no dispersion term, so can put a state that dispersion binds, as it does a large adsorbed molecule, far too high. The methods' agreement is therefore also counted without it. A value “on a cluster” is a hybrid's on the slab, corrected to the named method on a cluster that is cut from it, and so isn't independent of that hybrid's."], "members": [{"member": "Ge, at a surface Ge atom", "note": "Its own record lists a doubt.", "r²SCAN+rVV10": 0.14, "CCSD(T) on a cluster": -0.03, "HSE06-D3(BJ)": -0.06, "rev-vdW-DF2": 0.13, "RPBE": 0.04, "ωB97M-V on a cluster": 0.02}, {"member": "Si, at a surface Si atom", "r²SCAN+rVV10": 0.93, "CCSD(T) on a cluster": 0.82, "HSE06-D3(BJ)": 0.73, "rev-vdW-DF2": 0.88, "RPBE": 0.73, "ωB97M-V on a cluster": 0.84}], "agreement": {"margin": 0.03, "all methods but CCSD(T) on a cluster and RPBE and ωB97M-V on a cluster": {"on_each_member's_sign": {"agree": 1, "disagree": 1}, "on_each_pair's_order": {"agree": 1, "disagree": 0}}, "all methods": {"on_each_member's_sign": {"agree": 1, "disagree": 1}, "on_each_pair's_order": {"agree": 1, "disagree": 0}}, "HSE06-D3(BJ) against r²SCAN+rVV10": {"on_each_member's_sign": {"agree": 1, "disagree": 1}, "on_each_pair's_order": {"agree": 1, "disagree": 0}, "mean_difference": -0.2, "mean_absolute_difference_as_percent_of_the_mean_size": 37.4, "mean_absolute_difference_in_changes_between_members_as_percent_of_their_mean_size": 0.0}, "rev-vdW-DF2 against r²SCAN+rVV10": {"on_each_member's_sign": {"agree": 2, "disagree": 0}, "on_each_pair's_order": {"agree": 1, "disagree": 0}, "mean_difference": -0.03, "mean_absolute_difference_as_percent_of_the_mean_size": 5.6, "mean_absolute_difference_in_changes_between_members_as_percent_of_their_mean_size": 5.1}, "CCSD(T) on a cluster against r²SCAN+rVV10": {"on_each_member's_sign": {"agree": 1, "disagree": 0, "too_close_to_tell": 1}, "on_each_pair's_order": {"agree": 1, "disagree": 0}, "mean_difference": -0.14, "mean_absolute_difference_as_percent_of_the_mean_size": 26.2, "mean_absolute_difference_in_changes_between_members_as_percent_of_their_mean_size": 7.6}, "RPBE against r²SCAN+rVV10": {"on_each_member's_sign": {"agree": 2, "disagree": 0}, "on_each_pair's_order": {"agree": 1, "disagree": 0}, "mean_difference": -0.15, "mean_absolute_difference_as_percent_of_the_mean_size": 28.0, "mean_absolute_difference_in_changes_between_members_as_percent_of_their_mean_size": 12.7}, "ωB97M-V on a cluster against r²SCAN+rVV10": {"on_each_member's_sign": {"agree": 1, "disagree": 0, "too_close_to_tell": 1}, "on_each_pair's_order": {"agree": 1, "disagree": 0}, "mean_difference": -0.105, "mean_absolute_difference_as_percent_of_the_mean_size": 19.6, "mean_absolute_difference_in_changes_between_members_as_percent_of_their_mean_size": 3.8}}}]}